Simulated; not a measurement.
{"formula": "Mg2HgZnSe4", "space_group": "I-42m", "property": "point defect", "of": {"defect": "Mg on Zn's site"}, "method": {"name": "DD-RSH-CAM supercell at one k-point, with the atoms held where r²SCAN+rVV10 left them after a search in PBEsol, and corrected for its size", "program": "VASP 6.6.1, with our DFT code for the band gap and the permittivities, and pydefect 0.10.1 for the correction", "known_error": "This sort of defect wasn't checked systematically, but donors' levels deeper than 0.1 eV were 0.4 eV from measured ones on average, and anion vacancies' 0.2 eV."}, "notes": ["Charges from +2 to −2 were calculated, in a supercell of 48 atoms whose images lie 11.1 Å apart. There, at one mean-value k-point, away from Γ, VASP relaxed 15 defect structures with PBEsol, and then, with r²SCAN+rVV10, the best at each charge that the defect held. A relaxation stops, often at its first step in the second functional, once it is predicted to gain under 4 meV more in the first or 8 meV in the second, and that gain is counted. One that runs out of steps may have up to 50 meV left. The size correction (after Kumagai and Oba) uses a static permittivity of 9.8 to 10.1 by axis.", "An electron that might trap itself beside it wasn't sought. This Mg has no valence electron left to give once the defect's charge is 0, so at +2 the further holes are on the host's atoms. Only the nearest neighbours are listed, so longer bonds may be left out.", "The remaining notes are on the crystal's structure and ground state.", "The gap in r²SCAN+rVV10 is typically 20 to 30% too narrow, by our tests.", "With spin–orbit coupling a gap in r²SCAN+rVV10 is usually too narrow, so it needn't be nearer the real one than the gap without."], "caution": "Some of these results are doubtful; see the notes after them.", "values": {"host_band_gap_eV": 2.76, "stable_charges": [2, 0], "further_charges_may_be_stable": true, "transition_levels": [{"charges": "+2/0", "above_valence_band_eV": 0.26, "below_conduction_band_eV": 2.5}]}, "structure": {"cell": {"a": 5.936, "c": 11.681}, "sites": [["Mg", "4d", 0, 0.5, 0.25], ["Hg", "2a", 0, 0, 0], ["Zn", "2b", 0, 0, 0.5], ["Se", "8i", 0.2338, 0.2338, 0.3747]], "relaxed_in": "r²SCAN+rVV10", "starting_structure": "a calculated one from the Alexandria database"}, "ground_state": {"method": "r²SCAN+rVV10", "program": "our DFT code", "energy_above_hull_meV_per_atom": 29, "magnetic_order": "none"}, "notes_on_the_results": {"notes": ["VASP then ran DD-RSH-CAM on two of the defect's structures and on the perfect cell, with the atoms held. Those are the states that were stable in r²SCAN or might become so, and the hybrid hasn't tested any other charge. The valence-band top is the perfect cell's highest level, moved by r²SCAN's step from its k-point to the true top, and the gap of 2.8 eV is DD-RSH-CAM's by our DFT code. These values leave out spin–orbit coupling, which narrows the ground state's gap by 0.11 eV. DD-RSH-CAM's share of exact exchange falls from 100% at short range to 17% at long range, which is the inverse of the crystal's electronic permittivity, and is half way between at 0.4 Å.", "As the Fermi level rises through the gap, the defect's charge goes from +2 to 0. (+2/0) lies 0.26 eV above the valence-band top and 2.50 eV below the conduction-band bottom. It takes more than one electron at once, and there the charge +1 lies at most 0.26 eV higher (which is what a free hole adds to the charge of 0), so the size of any negative U isn't known. No negative state was found to be stable in the gap.", "Counting from the valence-band top, the study from r²SCAN+rVV10's energies, in HSE06's gap of 2.1 eV, has no level in the gap.", "At a charge of 0, it has 4 Se at 2.55 Å, where Zn had 4 Se at 2.45 Å. At a charge of +2, it has 4 Se at 2.45 to 2.60 Å, where Zn had 4 Se at 2.45 Å, and lies 0.5 Å off the site, and 2 Se atoms have moved 0.8 Å off their sites, and two Se have formed a bond of 2.44 Å.", "At a charge of +2, DD-RSH-CAM leaves a force of 0.8 eV/Å, net of any in the perfect cell, on an atom, so that state might gain up to some tenths of an eV by relaxing.", "That near the valence-band top, and at so high a charge, (+2/0) may not lie in the gap at all, given the error of the correction for the cell's size."]}, "run_times": {"this_property": ["Our DFT code, r²SCAN DFPT permittivity and Born charges with their ground state (8 atoms, 75 k-points, 7×7×7 k-mesh for the density and further k-points of its own for the field's response): 94 s on 4 vCPUs (AMD EPYC).", "Our DFT code, RPA@r²SCAN dielectric matrix at one q-point with its ground state (8 atoms, 4 k-points, 859 empty bands, 150 eV screening cutoff): 16 s on 16 vCPUs (AMD EPYC).", "Our DFT code, DD-RSH-CAM single point (8 atoms, 75 k-points): 40 s on 16 vCPUs (AMD EPYC).", "Our DFT code, r²SCAN single point, 2 runs (8 atoms): 8 s (75 k-points) and 9 s (200 k-points) on 4 vCPUs (Intel Xeon 6975P-C).", "Our DFT code, r²SCAN single point with band energies, 3 runs (8 atoms): from 9 s (75 k-points, bands at 3 k-points) to 15 s (75 k-points, bands at 49 k-points) on 4 vCPUs, summing to 33 s.", "Our DFT code, HSE06 single point (8 atoms, 75 k-points): 30 s on 16 vCPUs (AMD EPYC).", "Our DFT code, r²SCAN DFPT Γ-point phonons, permittivity and Born charges with their ground state (8 atoms, 75 k-points, 7×7×7 k-mesh for the density and further k-points of its own for the field's response): 88 s on 4 vCPUs (AMD EPYC 9R45).", "pydefect, finite-size charge corrections, 16 runs: 2 to 4 s each on 4 vCPUs (AMD EPYC), summing to 39 s.", "Its runs, timed or not, include those on the perfect crystal, and the semilocal search for the defect's structures."]}}